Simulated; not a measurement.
{"formula": "Ca2BeGe2O7", "space_group": "P-42_1m", "property": "refractive index and optical absorption", "method": {"name": "r²SCAN by independent particles, moved to HSE06's gap, without excitons, local fields, phonons or spin–orbit coupling", "program": "dft", "known_error": "In our tests on 54 crystals with direct gaps over 1.2 eV, it missed the refractive index measured below the gap by 3% on average, while Abbe numbers were about a quarter too high, and absorption near the edge was often only half the measured."}, "notes": ["The remaining notes are on the crystal's structure and ground state.", "The gap in r²SCAN is typically 20 to 30% too narrow, by our tests."], "values": {"refractive_index_at_long_wavelengths": 1.73, "electronic_permittivity": 3.01, "refractive_index_at_589_nm": 1.75, "refractive_index_at_589_nm_by_polarisation": {"across c": 1.74, "along c": 1.78}, "birefringence_at_long_wavelengths": 0.045, "birefringence_at_589_nm": 0.046, "abbe_number": 53, "onset_of_direct_absorption_at_1_per_μm_eV": 5.77, "onset_above_band_gap_eV": 0.15, "onset_of_direct_absorption_at_10_per_μm_eV": 6.46, "direct_absorption_at_589_nm_per_μm": 0, "efficiency_of_an_ideal_solar_cell_0.5_μm_thick_by_direct_absorption_percent": 0.0}, "structure": {"cell": {"a": 7.56, "c": 5.15}, "sites": [["Ca", "4e", 0.163, 0.663, 0.4832], ["Be", "2a", 0, 0, 0], ["Ge", "4e", 0.3481, 0.8481, 0.0294], ["O", "2c", 0, 0.5, 0.8199], ["O", "4e", 0.3605, 0.8605, 0.6953], ["O", "8f", 0.0913, 0.1516, 0.8152]], "relaxed_in": "r²SCAN", "starting_structure": "a guess, made by putting other elements into another crystal's structure, and relaxing or resizing it with learned potentials"}, "ground_state": {"method": "r²SCAN", "program": "dft", "energy_above_hull_meV_per_atom": 0, "magnetic_order": "none"}, "notes_on_the_results": {"notes": ["Every transition is moved up by 1.11 eV, which makes the least direct gap 5.75 eV, as in HSE06. The band gap in HSE06 is 5.62 eV, and without phonons nothing is absorbed between the two.", "The transition across r²SCAN's least direct gap, at Γ, is allowed: its Kane energy 2|p|²/m is 4.04 eV, as a mean over polarisations (6.1 across c and 0.00 along c). That is summed over the 2 transitions within about 0.03 eV of the lowest.", "Some polarisation reaches 1 per μm at 5.76 eV, and at 6.13 eV all of them do, a spread of 0.37 eV. By axis, it is first reached at 5.76 eV across c and 6.13 eV along c.", "Up to 13 eV, the mean ε₂, smoothed by 0.1 eV, has peaks of 4.0 at 9.8 eV and 3.6 at 10.8 eV.", "The onsets share the error of HSE06's gap. In our tests on crystals other than halides to which it gave 4 to 6 eV, HSE06 missed 14 measured band gaps by 0.4 eV on average, nearly always too narrow, and 28 edges of absorption by as much, either way."]}, "run_times": {"this_property": ["HSE06 single point with band energies (24 atoms, 16 k-points, bands at 2 k-points): 45 s on 16 vCPUs (Intel Xeon).", "r²SCAN single point with independent-particle optics (24 atoms, 54 k-points, 179 bands, k·p interpolation between the k-points): 89 s on 4 vCPUs (Intel Xeon).", "r²SCAN single point with independent-particle optics (24 atoms, 54 k-points, 1 k-point for the optics, 63 empty bands): 36 s on 4 vCPUs (Intel Xeon).", "Together these used 20 vCPU-minutes."]}}